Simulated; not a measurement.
{"material": "amorphous SiO₂/largely crystalline HfO₂ with an oxide layer of Pm, at 10.9×10¹⁴ cations/cm²", "family": "thinner and thicker dipole layers between amorphous silica and largely crystalline hafnia", "design": {"dopant": "Pm", "codopant": null, "share": 50, "cations": 12}, "added_cations_1e14_per_cm2": {"Pm": 10.88}, "method": "Learned potentials made this structure. NEP89 quenched the two films, and PET-MAD relaxed them, and then, with every mass set to 25 u, melted the middle of the stack at 5000 K, held it at 3200 K for 4.5 ps, cooled it to 1400 K in 9 ps and then to 100 K, and relaxed it. r²SCAN in our DFT code at 500 eV (PAW, Γ point, dipole correction) then relaxed it for up to 12 steps, towards 0.12 eV/Å. Atoms tagged 0 stayed where the potentials put them, and those tagged 2 moved as one body. The undoped stacks' and crystalline oxides' values were calculated beforehand in our DFT code, with the same PAW files. A threshold shift is the vacuum step of a blank, which is the same stack with a layer of HfO₂, less this stack's. The learned potential is poor for open 4f shells, so it melted La in place of Pm, and only the DFT relaxation tells the two apart. There Pm is trivalent, with its 4f electrons held in the core, so their levels are left out of the gap. The blank's layer has as many cations as this one. What HSE06 adds to the blank is taken from a blank with eight. No cell was tested for whether bonds still join the silica to the hafnia.", "check_against_measurements": "At this dose the method failed its check. With La, Al and Y, mean shifts from the blank were 0.37 V off, where predicting no shift gives 0.29, though the three came out in the measured order. From the stack with no layer, which wasn't the check's zero, they were 0.20 V off. The measured values were interpolated or scaled from other doses, and the other elements and quantities are unchecked at this one. No measured shift was compared for Pm.", "limits": "There is no silicon channel, gate metal or fixed charge, and the layer was put at the interface by hand. The potentials have no explicit long-range electrostatics. PET-MAD's energies favour large dipoles more than r²SCAN's do, so it probably exaggerates differences between layers. The slab's free faces can set its gap. The melt's height is fixed by an assumed volume for each oxide, which the added thickness mostly repeats.", "note": "This is one small glass. Its step scatters from glass to glass by 0.6 to 1.2 V, depending on the layer, so only the mean of many is a prediction. A state's shares are as our DFT code divides it among the atoms, and another division would give other shares.", "caution": "Some of these results are doubtful; see the notes after them.", "zero_of_the_shifts": "The blank only adds HfO₂ to HfO₂, which should shift nothing, yet its vacuum step lies 0.41 ± 0.05 V from that of the stack with no layer, for an unknown cause. So the zero of these shifts is unsure by about that much, and those from the blank were mostly more negative than the measured ones.", "threshold_shift_of_all_cells_V": {"mean": -0.833, "standard_error": 0.078, "cells": 128, "mean_from_the_stack_with_no_layer": -0.423}, "r2SCAN": {"vacuum_step_hafnia_less_silica_eV": 0.484, "slab_gap_eV": 3.464, "highest_filled_state_shares": {"O": 0.94, "Si": 0.0, "Hf": 0.01, "Pm": 0.05}, "lowest_empty_state_shares": {"O": 0.62, "Si": 0.16, "Hf": 0.0, "Pm": 0.23}, "threshold_shift_V": -2.14, "largest_force_left_eV_per_angstrom": 0.541, "dopants": {"Pm": {"effective_coordination_number": 5.31, "oxygen_bond_angstrom": 2.366, "share_of_its_oxygens_on_Si": 0.41, "share_of_its_oxygens_on_Hf": 0.46}}, "Si_O_Si_bridges": 42, "oxygens_on_one_Si": 12, "O_O_bonds": 0}, "structure_from_the_learned_potentials": {"cell_angstrom": [10.5, 10.5, 31.0], "elements": "O Si O O Si O O O O O O O Si Si O O Si Si O O Si O O O O O O Si Si O Si Si O Si Si Si O Si O O O Si Si O O O O O Si Si O O Si Si O O O O O O Si O O O O Si O O O O Si O O O O Hf O O Hf O O O O O O O Hf O O O O O O Hf O O O O Hf O O O Hf Hf O O Hf Hf O O O O O O O O Hf O Hf O Hf Hf O Hf O Hf O Hf O Hf Hf O Hf O O Hf O Hf Hf O O Hf O Hf O Pm O O O Pm O Pm Pm Pm O Pm O O O O O O O O Pm O O O Pm Pm Pm Pm Pm O", "tags": "111010100010011100000100100111111011000101011111000100100001010010110010122222112211112221212122112212111122211111121222122221212111212122211211111111111111111111111111111111", "positions_angstrom": [[2.536, 2.802, 10.097], [2.076, 6.619, 11.308], [0.904, 2.02, 15.224], [10.174, 3.996, 5.313], [6.01, 4.133, 11.501], [6.128, 1.006, 5.79], [4.75, 4.227, 10.428], [4.032, 7.667, 8.414], [0.287, 7.834, 7.628], [8.171, 8.088, 7.978], [5.019, 10.267, 12.856], [9.475, 1.37, 5.704], [5.433, 10.312, 6.685], [3.273, 4.197, 9.65], [9.478, 9.031, 9.961], [9.267, 0.085, 11.93], [9.619, 8.668, 8.378], [2.504, 10.096, 6.946], [2.319, 4.42, 5.691], [2.261, 8.677, 6.144], [0.765, 8.012, 6.084], [6.908, 6.911, 10.052], [1.303, 0.606, 6.573], [10.314, 9.224, 5.473], [8.391, 7.413, 12.192], [5.412, 8.695, 6.367], [7.575, 3.194, 5.614], [6.954, 6.941, 11.664], [5.504, 9.356, 11.599], [6.32, 5.564, 12.248], [9.735, 6.543, 12.656], [8.435, 10.146, 10.647], [10.008, 3.986, 9.95], [4.936, 7.294, 7.11], [4.587, 10.355, 14.535], [8.976, 3.897, 11.287], [6.409, 2.52, 7.917], [6.594, 1.3, 8.978], [6.242, 6.45, 7.557], [0.473, 6.682, 11.618], [8.523, 5.543, 8.536], [1.636, 0.952, 14.21], [10.264, 0.127, 6.357], [8.123, 0.919, 9.609], [9.522, 2.583, 11.998], [2.382, 5.417, 10.216], [5.729, 0.633, 15.313], [5.743, 7.892, 12.232], [9.132, 2.937, 6.021], [0.816, 5.0, 5.945], [6.099, 10.469, 8.168], [2.236, 7.981, 10.377], [6.217, 2.586, 6.292], [9.75, 4.507, 8.41], [9.156, 5.046, 12.367], [9.269, 3.171, 7.625], [0.504, 5.069, 7.543], [4.152, 6.164, 6.233], [0.719, 6.55, 5.38], [4.355, 9.435, 10.465], [3.755, 4.588, 6.464], [3.275, 0.851, 14.362], [2.544, 9.824, 8.538], [3.454, 4.271, 8.028], [0.674, 10.164, 14.391], [7.463, 6.754, 8.55], [7.439, 3.815, 10.754], [5.611, 1.511, 10.23], [3.888, 0.28, 6.544], [4.923, 3.544, 5.965], [3.311, 8.687, 9.447], [9.679, 10.195, 7.82], [1.414, 2.326, 19.694], [2.805, 2.408, 23.667], [0.08, 2.4, 23.862], [4.21, 7.649, 24.158], [2.838, 0.651, 25.618], [8.089, 0.652, 25.619], [0.055, 4.06, 19.982], [1.482, 0.657, 21.715], [0.073, 5.896, 23.866], [8.083, 4.15, 25.633], [1.452, 7.628, 21.533], [7.204, 3.272, 16.688], [4.686, 5.177, 15.949], [3.955, 4.124, 22.009], [9.456, 4.146, 24.158], [2.834, 4.148, 25.628], [0.399, 0.645, 25.677], [3.86, 5.871, 20.089], [2.797, 5.894, 23.67], [6.613, 7.183, 15.518], [8.047, 5.894, 23.672], [8.043, 5.734, 21.532], [8.056, 2.41, 23.672], [0.08, 9.394, 23.859], [6.774, 0.711, 21.725], [4.03, 7.715, 21.971], [1.547, 2.399, 25.25], [8.086, 7.647, 25.623], [6.468, 9.071, 20.419], [5.645, 7.654, 25.687], [5.086, 7.649, 20.166], [0.137, 0.635, 20.142], [9.298, 4.114, 21.986], [6.754, 4.121, 21.839], [4.21, 4.15, 24.157], [6.798, 2.402, 25.254], [5.326, 9.399, 23.866], [1.306, 5.666, 19.626], [9.306, 0.67, 22.028], [9.095, 5.537, 19.828], [8.854, 7.633, 21.884], [1.386, 9.538, 19.722], [5.911, 0.516, 18.278], [0.395, 7.648, 25.682], [5.296, 4.148, 20.396], [5.649, 0.65, 25.68], [9.461, 7.645, 24.155], [5.642, 4.15, 25.686], [8.049, 9.543, 21.55], [4.215, 0.652, 24.154], [2.834, 7.647, 25.625], [6.793, 5.9, 25.258], [5.331, 2.403, 23.865], [7.92, 2.424, 21.581], [5.323, 5.902, 23.871], [2.556, 9.381, 21.517], [2.804, 9.398, 23.669], [2.427, 5.865, 21.511], [1.229, 2.276, 17.366], [9.281, 2.312, 20.069], [1.546, 9.395, 25.25], [10.3, 3.606, 17.966], [8.056, 9.398, 23.67], [2.655, 2.369, 21.489], [0.392, 4.146, 25.684], [9.466, 0.647, 24.152], [6.796, 9.399, 25.252], [4.006, 0.641, 22.004], [8.534, 10.241, 15.707], [1.542, 5.894, 25.254], [3.952, 9.523, 19.984], [5.37, 0.67, 20.266], [1.574, 1.421, 12.61], [8.202, 1.807, 18.004], [1.432, 4.067, 21.613], [2.68, 3.655, 17.226], [4.137, 2.368, 20.062], [4.015, 1.829, 11.774], [4.839, 7.679, 18.144], [2.953, 9.419, 17.816], [6.698, 9.089, 16.766], [4.7, 6.622, 14.307], [10.084, 6.833, 14.159], [4.768, 2.576, 16.922], [5.246, 4.43, 18.408], [6.444, 6.155, 20.352], [5.562, 3.152, 12.674], [9.145, 9.721, 19.894], [10.464, 0.785, 18.025], [8.649, 7.728, 17.494], [4.244, 8.941, 15.207], [3.014, 6.546, 12.574], [10.322, 7.619, 19.387], [1.395, 7.721, 17.362], [2.898, 1.038, 17.248], [6.659, 2.496, 19.911], [9.138, 1.063, 14.12], [3.089, 5.731, 17.805], [6.905, 5.552, 17.158], [0.466, 1.558, 10.638], [10.173, 8.344, 15.833], [6.956, 9.613, 10.982]]}, "structure_after_r2SCAN": {"cell_angstrom": [10.5, 10.5, 31.0], "elements": "O Si O O Si O O O O O O O Si Si O O Si Si O O Si O O O O O O Si Si O Si Si O Si Si Si O Si O O O Si Si O O O O O Si Si O O Si Si O O O O O O Si O O O O Si O O O O Si O O O O Hf O O Hf O O O O O O O Hf O O O O O O Hf O O O O Hf O O O Hf Hf O O Hf Hf O O O O O O O O Hf O Hf O Hf Hf O Hf O Hf O Hf O Hf Hf O Hf O O Hf O Hf Hf O O Hf O Hf O Pm O O O Pm O Pm Pm Pm O Pm O O O O O O O O Pm O O O Pm Pm Pm Pm Pm O", "tags": "111010100010011100000100100111111011000101011111000100100001010010110010122222112211112221212122112212111122211111121222122221212111212122211211111111111111111111111111111111", "positions_angstrom": [[2.564, 2.803, 10.081], [2.033, 6.607, 11.234], [1.007, 1.77, 14.867], [10.174, 3.996, 5.313], [5.985, 4.145, 11.495], [6.128, 1.006, 5.79], [4.768, 4.274, 10.383], [4.032, 7.667, 8.414], [0.287, 7.834, 7.628], [8.171, 8.088, 7.978], [5.135, 10.338, 12.644], [9.475, 1.37, 5.704], [5.433, 10.312, 6.685], [3.281, 4.202, 9.646], [9.521, 9.034, 9.946], [9.31, 0.242, 11.795], [9.619, 8.668, 8.378], [2.504, 10.096, 6.946], [2.319, 4.42, 5.691], [2.261, 8.677, 6.144], [0.765, 8.012, 6.084], [6.893, 6.87, 10.034], [1.303, 0.606, 6.573], [10.314, 9.224, 5.473], [8.39, 7.491, 12.118], [5.412, 8.695, 6.367], [7.575, 3.194, 5.614], [6.963, 6.953, 11.642], [5.575, 9.392, 11.434], [6.287, 5.592, 12.239], [9.74, 6.642, 12.593], [8.491, 10.192, 10.569], [9.991, 4.001, 9.956], [4.936, 7.294, 7.11], [4.653, 10.243, 14.287], [8.983, 3.954, 11.338], [6.409, 2.52, 7.917], [6.594, 1.3, 8.978], [6.242, 6.45, 7.557], [0.423, 6.662, 11.477], [8.523, 5.543, 8.536], [1.715, 0.748, 13.807], [10.264, 0.127, 6.357], [8.147, 0.957, 9.523], [9.624, 2.7, 12.07], [2.356, 5.429, 10.13], [5.837, 0.428, 15.061], [5.734, 7.929, 12.108], [9.132, 2.937, 6.021], [0.816, 5.0, 5.945], [6.099, 10.469, 8.168], [2.249, 7.998, 10.372], [6.217, 2.586, 6.292], [9.75, 4.507, 8.41], [9.098, 5.147, 12.375], [9.269, 3.171, 7.625], [0.504, 5.069, 7.543], [4.152, 6.164, 6.233], [0.719, 6.55, 5.38], [4.396, 9.464, 10.347], [3.755, 4.588, 6.464], [3.355, 0.74, 14.007], [2.544, 9.824, 8.538], [3.454, 4.271, 8.028], [0.846, 9.927, 13.925], [7.463, 6.754, 8.55], [7.449, 3.814, 10.81], [5.635, 1.5, 10.225], [3.888, 0.28, 6.544], [4.923, 3.544, 5.965], [3.31, 8.69, 9.43], [9.679, 10.195, 7.82], [1.964, 1.752, 19.127], [3.431, 1.8, 23.045], [0.706, 1.792, 23.24], [4.835, 7.042, 23.536], [3.464, 0.043, 24.996], [8.715, 0.044, 24.997], [0.607, 3.501, 19.474], [2.094, 0.071, 21.118], [0.699, 5.288, 23.244], [8.709, 3.543, 25.011], [2.032, 7.014, 20.919], [8.033, 2.61, 15.654], [4.92, 4.954, 15.346], [4.596, 3.514, 21.354], [10.082, 3.539, 23.536], [3.459, 3.54, 25.006], [1.025, 0.037, 25.055], [4.463, 5.251, 19.434], [3.423, 5.286, 23.048], [6.829, 6.935, 14.933], [8.673, 5.286, 23.05], [8.636, 5.165, 20.936], [8.682, 1.802, 23.05], [0.706, 8.787, 23.237], [7.395, 0.105, 21.142], [4.602, 7.074, 21.351], [2.173, 1.791, 24.628], [8.712, 7.04, 25.001], [7.047, 8.478, 19.802], [6.271, 7.046, 25.065], [5.646, 7.057, 19.558], [0.703, 0.027, 19.581], [9.901, 3.516, 21.362], [7.365, 3.51, 21.205], [4.835, 3.543, 23.535], [7.424, 1.794, 24.632], [5.952, 8.791, 23.244], [1.896, 5.069, 19.037], [9.921, 0.047, 21.418], [9.735, 5.032, 19.283], [9.454, 7.034, 21.297], [1.961, 8.935, 19.143], [6.337, -0.117, 17.742], [1.021, 7.04, 25.06], [5.948, 3.609, 19.756], [6.275, 0.043, 25.058], [10.087, 7.038, 23.533], [6.268, 3.543, 25.064], [8.655, 8.918, 20.939], [4.841, 0.045, 23.532], [3.46, 7.04, 25.003], [7.419, 5.292, 24.636], [5.956, 1.795, 23.243], [8.504, 1.815, 20.972], [5.949, 5.294, 23.249], [3.111, 8.768, 20.934], [3.43, 8.79, 23.047], [3.045, 5.269, 20.905], [1.721, 1.774, 16.904], [9.871, 1.698, 19.505], [2.172, 8.787, 24.628], [10.726, 3.017, 17.484], [8.682, 8.79, 23.048], [3.268, 1.785, 20.86], [1.018, 3.538, 25.062], [10.092, 0.039, 23.53], [7.422, 8.792, 24.63], [4.617, 0.091, 21.389], [8.823, 10.082, 15.572], [2.168, 5.287, 24.632], [4.52, 8.925, 19.447], [5.955, 0.024, 19.737], [1.714, 1.313, 12.26], [8.829, 1.368, 17.437], [2.051, 3.479, 21.047], [3.227, 3.083, 16.804], [4.732, 1.782, 19.36], [4.029, 1.814, 11.714], [5.264, 7.167, 17.553], [3.525, 8.82, 17.346], [7.272, 8.538, 16.463], [4.714, 6.675, 14.002], [10.178, 6.99, 14.046], [5.174, 1.785, 16.887], [5.964, 3.901, 17.705], [6.998, 5.594, 19.857], [5.492, 3.166, 12.638], [9.787, 9.054, 19.341], [10.963, 0.188, 17.443], [9.211, 7.439, 17.049], [4.24, 8.791, 14.827], [2.966, 6.482, 12.498], [10.934, 7.015, 18.796], [1.951, 7.227, 16.861], [3.288, 0.426, 16.752], [7.256, 1.892, 19.259], [9.189, 1.16, 14.05], [3.619, 5.185, 17.277], [7.079, 4.858, 15.905], [0.42, 1.711, 10.576], [10.684, 8.44, 15.654], [7.033, 9.584, 10.828]]}, "notes_on_the_results": {"known_limit": "Where our DFT code holds a lanthanide's 4f shell in the core, it uses pslibrary's PAW files with an added f projector. That projector was set by agreement with VASP, so a repeat in VASP isn't wholly independent. "}, "run_times": ["melt and quench of 2 cells with the learned potential PET-MAD, 64 runs (174 atoms): 4,081 to 6,000 s each on 4 vCPUs (AMD EPYC).", "r²SCAN relaxation in our DFT code, 128 runs (174 atoms): 169 to 997 s each on 16 vCPUs (AMD EPYC, Intel Xeon).", "HSE06 single point in our DFT code, 4 runs (174 atoms): 548 to 1,548 s each on 16 vCPUs (AMD EPYC, Intel Xeon)."]}